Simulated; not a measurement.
{"formula": "AgGaSe2", "space_group": "I-42d", "property": "the electronic and static permittivities, Born charges and optical vibrations at Γ", "method": {"name": "the dielectric response, starting from the crystal as relaxed in r²SCAN+rVV10", "program": "our DFT code", "as_run": ["Our DFT code calculated the response to a field by perturbation theory in r²SCAN, and the vibrations at Γ from displacements in r²SCAN+rVV10, for the relaxed crystal."], "in_general": "Perturbation theory gives the electronic permittivity and, except in most magnets, the Born charges. Where it can't take the ground state's functional, another stands in. Harmonic vibrations give the ions' part. Against measurements, r²SCAN's electronic permittivity was typically 5% off (HSE06's 2%), at worst 31% high or 66% low, and the top frequency 3%. Across 120 crystals, r²SCAN's static permittivity was typically 4% off below 20, and 21% above. Our DFT code gives the electrons' response and force constants. A repeat uses VASP. Our own scripts take slopes where runs give only forces or Berry phases, impose symmetry and sum rules, find the modes, and apply Gonze and Lee's formulas.", "caveats": ["In our tests r²SCAN's ε∞ was 7% above measurement in GaAs, but 29% in Cu₂O, whose band edge has d states."]}, "notes": ["Our DFT code calculated the response to a field by perturbation theory in r²SCAN, and the vibrations at Γ from displacements in r²SCAN+rVV10, for the relaxed crystal."], "caution": "Some of these results are doubtful; see the notes after them.", "structure": {"cell": {"a": 5.989, "c": 10.919}, "sites": [["Ag", "4a", 0, 0, 0], ["Ga", "4b", 0, 0, 0.5], ["Se", "8d", 0.2813, 0.25, 0.125]], "relaxed_in": "r²SCAN+rVV10", "starting_structure": "a measured one from the Crystallography Open Database"}, "values": {"electronic_permittivity": null, "static_permittivity": null, "refractive_index": null, "birefringence": null, "lowest_optical_vibration_at_Γ_in_cm⁻¹": null, "highest_vibration_at_Γ_without_the_longitudinal_shift_in_cm⁻¹": null, "highest_vibration_at_Γ_with_the_longitudinal_shift_in_cm⁻¹": null}, "notes_on_the_results": {"notes": ["This tool's values are printed only as calculated, and are too unsure to count as results. The response to a field didn't converge with the k-points. Our DFT code puts the error of ε∞ at 0.88.", "Electronic permittivity ε∞, with the ions held: 7.80 in the plane of a and b and 7.65 along c, with a mean of 7.75. Well below the gap and above the vibrations, the mean gives a refractive index of 2.784, and the birefringence is 0.027, with the lower index for a field along c. In r²SCAN, whose gaps are usually too narrow, the least direct gap is only 0.84 eV, so the index and the figures that follow from it may be too large. In our tests r²SCAN's ε∞ was 7% above measurement in GaAs, but 29% in Cu₂O, whose band edge has d states.", "Born charges in e, as means over directions: Ag +1.17, Ga +2.71, Se −1.94 (principal values −2.80, −1.71 and −1.31).", "Static permittivity, with the ions free and the cell held: 10.5 in the plane of a and b and 10.4 along c, with a mean of 10.5. Of the 2.70 that the ions add to the mean, 1.04 comes from the vibration at 242 cm⁻¹ (kinetic energy 63% Ga and 37% Se), 0.47 from that at 243 cm⁻¹ (60% Se and 40% Ga) and 0.46 from that at 151 cm⁻¹ (71% Se and 19% Ag). The lowest vibration that adds 0.1 or more is at 19 cm⁻¹ (64% Ag and 31% Se), and adds 0.12. The polar vibrations' mean frequency, weighted by what each adds and taken over inverse squares, is 81 cm⁻¹.", "Optical vibrations at Γ, without the longitudinal shift, in cm⁻¹: 19* (×2), 54*, 55, 81* (×2), 133* (×2), 151*, 156, 156, 160* (×2), 176, 207, 238, 242* (×2), 243*, 246* (×2). Those marked * are infrared-active. The lowest one's kinetic energy is 64% Ag and 31% Se, and the highest one's 54% Se and 46% Ga. With the field that a long polar wave brings, the highest frequency in any direction is 268 cm⁻¹, and that vibration's kinetic energy is 56% Ga and 43% Se.", "The lowest frequency is too near zero to tell whether the crystal would distort, since for such a vibration a real one under 20 cm⁻¹ can't be told from an imaginary one."], "on_the_method": {"caveats": ["This tool's values are printed only as calculated, and are too unsure to count as results.", "In r²SCAN, whose gaps are usually too narrow, the least direct gap is only 0.84 eV, so the index and the figures that follow from it may be too large.", "The lowest frequency is too near zero to tell whether the crystal would distort, since for such a vibration a real one under 20 cm⁻¹ can't be told from an imaginary one."]}}, "run_times": {"this_calculation": ["Our DFT code, r²SCAN+rVV10 finite-difference Γ-point phonons with their ground state (8 atoms, 147 k-points): 3.0 min on 16 vCPUs (Intel Xeon).", "Our DFT code, r²SCAN DFPT permittivity and Born charges with their ground state, 2 runs (8 atoms): 7.1 min (147 k-points, 256-point k-mesh for the field's response in a reduced basis) and 15 min (432 k-points, 1,008-point k-mesh for the field's response in a reduced basis) on 16 vCPUs (AMD EPYC).", "Together these used 6.7 vCPU-hours."]}}